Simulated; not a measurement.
{"formula": "K3LiZn2F9", "space_group": "P-3m1", "property": "magnetic ground state among collinear orders", "method": {"name": "r²SCAN", "program": "dft", "known_error": "On oxides and halides that come out as metals without a U in our tests, it told rightly whether a magnet has a net moment or is an antiferromagnet in 25 of 44, and gave moments to 32 of 38 that have no magnetic order. Its competing phases and elements may have used any of our builds. Put on one zero, their energies agreed within 0.13 meV per atom in nine of ten, but about one magnetic run in fifty ended in another state."}, "notes": ["The moments are spins alone, and a site's is that within a sphere whose radius is about 0.4 of its atom's shortest bond.", "A label such as F1 counts that element's sites, in the structure's order.", "Without a U, r²SCAN can turn an insulating oxide or halide with moments into a metal.", "r²SCAN can give a metal moments that are too large, or that the real one lacks, and can choose the wrong order."], "caution": "Some of these results are doubtful; see the notes after them.", "structure": {"cell": {"a": 5.632, "c": 6.935}, "sites": [["K", "1a", 0, 0, 0], ["K", "2d", "1/3", "2/3", 0.3461], ["Li", "1b", 0, 0, 0.5], ["Zn", "2d", "1/3", "2/3", 0.8289], ["F", "3e", 0.5, 0, 0], ["F", "6i", 0.1681, 0.8319, 0.6741]], "relaxed_in": "r²SCAN", "starting_structure": "a calculated one from the Alexandria database"}, "values": {"magnetic_order": "ferromagnetic", "kind_of_order_is_decided_in_this_method": false, "net_moment_μB_per_formula_unit": 1.0, "magnetisation_T": 0.061, "site_moments_μB": {"Zn": 0.17, "F1": 0.09, "F2": 0.07}, "spin_polarisation_at_fermi_level_percent": -100, "whole_band_gap_of_the_insulating_spin_eV": 6.66, "list_of_orders": [{"order": "parallel spins", "energy_meV_per_magnetic_atom": 0}, {"order": "spins opposed in all of the Zn–Zn pairs at 5.60 Å", "energy_meV_per_magnetic_atom": 2.9}, {"order": "no moments", "energy_meV_per_magnetic_atom": 37}]}, "ground_state": {"method": "r²SCAN", "program": "dft", "energy_above_hull_meV_per_atom": 0}, "notes_on_the_results": {"notes": ["By their coarse meshes of k-points, the list's energies can be several meV off.", "The polarisation is averaged over about 0.1 eV, and is negative since it favours the minority spin.", "The magnetic order is undecided, since the lowest states are too close to rank with confidence. One of them has opposed spins and no net moment, and the values are for another. The pairs that F bridges at over 140° are Zn–F–Zn at 4.03 Å (180°).", "This is the lowest state found from nine collinear starts. The list's distances and energies, per Zn, are from rougher runs with fewer k-points, on the structure relaxed from parallel spins. With the full k-points, and relaxed only where that promised a gain, the best other state lies 1.5 meV per Zn higher.", "The Zn ions lie on a symmetry axis and, by a rough count from the net moment, may have their d level partly filled, and no run started from a Jahn–Teller distortion that alternates from ion to ion. So r²SCAN could have missed a gap that needs such a distortion, or an order of the orbitals or charges.", "The ground state's Fermi level lies about 0.2 eV below a gap of about 6.2 eV, with 1 hole between them for every 15 atoms. It is a half-metal, with its gap in the majority spin."]}}